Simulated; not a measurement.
{"series": "Ions by the loss of X from Hf(O)X, in the gas", "what_changes": "the ligand X", "about": "These values are gathered from the members' own records, and the series may have further members that aren't given here. A pair of members is compared in the methods that have both. The methods disagree on it if two put it in opposite orders, each by more than any stated margin, and it's otherwise too close to tell if one is within that margin. Signs are counted likewise. A percentage is null where the mean size is within the margin. Agreement between methods doesn't show that they're right.", "quantities": [{"quantity": "the threshold at 0 K of dissociative attachment, with the electron on what is lost, in eV", "methods_and_checks": ["A threshold is the least energy that an electron has to bring for the parts at rest, with no barrier or resonance calculated, and a negative one means that the step gives out energy. Single points in PySCF, in a triple-zeta basis with diffuse functions (quadruple zeta for CCSD(T)), on ωB97X-D3(BJ) structures, with a shared spin–orbit shift and, unless the value is vertical, zero-point energy. A member may never have been made. Each ion has the lowest form that any start reached. Other isomers weren't searched for, and may lie lower. Thresholds of attachment aren't checked against measurements."], "members": [{"member": "e⁻ + Hf(O)H → HfO + H⁻ (X = H)", "ωB97M-V": 1.4, "PBE0-D3(BJ)": 1.74, "r²SCAN-D4": 1.99, "B2GP-PLYP-D3(BJ)": 1.61, "CCSD(T)": 1.36}, {"member": "e⁻ + HfOF → HfO + F⁻ (X = F)", "ωB97M-V": 2.38, "PBE0-D3(BJ)": 2.66, "r²SCAN-D4": 3.04, "B2GP-PLYP-D3(BJ)": 2.43, "CCSD(T)": 2.36}, {"member": "e⁻ + HfOCl → HfO + Cl⁻ (X = Cl)", "ωB97M-V": 0.59, "PBE0-D3(BJ)": 0.9, "r²SCAN-D4": 1.2, "B2GP-PLYP-D3(BJ)": 0.76, "CCSD(T)": 0.6}, {"member": "e⁻ + HfOBr → HfO + Br⁻ (X = Br)", "ωB97M-V": 0.2, "PBE0-D3(BJ)": 0.51, "r²SCAN-D4": 0.8, "B2GP-PLYP-D3(BJ)": 0.41, "CCSD(T)": 0.19}, {"member": "e⁻ + HfOI → HfO + I⁻ (X = I)", "ωB97M-V": -0.32, "PBE0-D3(BJ)": 0.02, "r²SCAN-D4": 0.28, "B2GP-PLYP-D3(BJ)": 0.0, "CCSD(T)": -0.32}, {"member": "e⁻ + HfO(OH) → HfO + OH⁻ (X = OH, hydroxo)", "ωB97M-V": 2.89, "PBE0-D3(BJ)": 3.21, "r²SCAN-D4": 3.53, "B2GP-PLYP-D3(BJ)": 2.96, "CCSD(T)": 2.81}], "agreement": {"margin": 0.05, "all methods": {"on_each_member's_sign": {"agree": 5, "disagree": 1}, "on_each_pair's_order": {"agree": 15, "disagree": 0}}, "PBE0-D3(BJ) against ωB97M-V": {"on_each_member's_sign": {"agree": 5, "disagree": 0, "too_close_to_tell": 1}, "on_each_pair's_order": {"agree": 15, "disagree": 0}, "mean_difference": 0.317, "mean_absolute_difference_as_percent_of_the_mean_size": 24.4, "mean_absolute_difference_in_changes_between_members_as_percent_of_their_mean_size": 1.7}, "r²SCAN-D4 against ωB97M-V": {"on_each_member's_sign": {"agree": 5, "disagree": 1}, "on_each_pair's_order": {"agree": 15, "disagree": 0}, "mean_difference": 0.617, "mean_absolute_difference_as_percent_of_the_mean_size": 47.6, "mean_absolute_difference_in_changes_between_members_as_percent_of_their_mean_size": 2.1}, "B2GP-PLYP-D3(BJ) against ωB97M-V": {"on_each_member's_sign": {"agree": 5, "disagree": 0, "too_close_to_tell": 1}, "on_each_pair's_order": {"agree": 15, "disagree": 0}, "mean_difference": 0.172, "mean_absolute_difference_as_percent_of_the_mean_size": 13.2, "mean_absolute_difference_in_changes_between_members_as_percent_of_their_mean_size": 7.7}, "CCSD(T) against ωB97M-V": {"on_each_member's_sign": {"agree": 6, "disagree": 0}, "on_each_pair's_order": {"agree": 15, "disagree": 0}, "mean_difference": -0.0233, "mean_absolute_difference_as_percent_of_the_mean_size": 2.1, "mean_absolute_difference_in_changes_between_members_as_percent_of_their_mean_size": 2.5}}}, {"quantity": "the threshold at 0 K of dissociative ionisation, in eV", "methods_and_checks": ["A threshold is the least energy that an electron has to bring for the parts at rest, with no barrier or resonance calculated, and a negative one means that the step gives out energy. Single points in PySCF, in a triple-zeta basis with diffuse functions (quadruple zeta for CCSD(T)), on ωB97X-D3(BJ) structures, with a shared spin–orbit shift and, unless the value is vertical, zero-point energy. A member may never have been made. Each ion has the lowest form that any start reached. Other isomers weren't searched for, and may lie lower. The check that follows covers only the members that are marked as within it. On 16 measured thresholds of dissociative ionisation (of halomethanes, three hydrides and three carbonyls), ωB97M-V is off by a mean of 0.25 eV (2.1%), which passes the limit of 3% that was set beforehand, as do its trends."], "members": [{"member": "e⁻ + Hf(O)H → HfO⁺ + H + 2 e⁻ (X = H)", "ωB97M-V": 10.15, "PBE0-D3(BJ)": 10.06, "r²SCAN-D4": 10.26, "B2GP-PLYP-D3(BJ)": 9.89, "CCSD(T)": 9.95}, {"member": "e⁻ + HfOF → HfO⁺ + F + 2 e⁻ (X = F)", "ωB97M-V": 13.69, "PBE0-D3(BJ)": 13.62, "r²SCAN-D4": 13.92, "B2GP-PLYP-D3(BJ)": 13.56, "CCSD(T)": 13.56}, {"member": "e⁻ + HfOCl → HfO⁺ + Cl + 2 e⁻ (X = Cl)", "ωB97M-V": 12.16, "PBE0-D3(BJ)": 12.15, "r²SCAN-D4": 12.37, "B2GP-PLYP-D3(BJ)": 12.04, "CCSD(T)": 11.98}, {"member": "e⁻ + HfOBr → HfO⁺ + Br + 2 e⁻ (X = Br)", "ωB97M-V": 11.41, "PBE0-D3(BJ)": 11.5, "r²SCAN-D4": 11.72, "B2GP-PLYP-D3(BJ)": 11.42, "CCSD(T)": 11.31}, {"member": "e⁻ + HfOI → HfO⁺ + I + 2 e⁻ (X = I)", "ωB97M-V": 10.59, "PBE0-D3(BJ)": 10.72, "r²SCAN-D4": 10.88, "B2GP-PLYP-D3(BJ)": 10.69, "CCSD(T)": 10.48}, {"member": "e⁻ + HfO(OH) → HfO⁺ + OH + 2 e⁻ (X = OH, hydroxo)", "ωB97M-V": 12.58, "PBE0-D3(BJ)": 12.52, "r²SCAN-D4": 12.74, "B2GP-PLYP-D3(BJ)": 12.47, "CCSD(T)": 12.45}], "agreement": {"margin": 0.05, "all methods": {"on_each_member's_sign": {"agree": 6, "disagree": 0}, "on_each_pair's_order": {"agree": 15, "disagree": 0}}, "PBE0-D3(BJ) against ωB97M-V": {"on_each_member's_sign": {"agree": 6, "disagree": 0}, "on_each_pair's_order": {"agree": 15, "disagree": 0}, "mean_difference": -0.00167, "mean_absolute_difference_as_percent_of_the_mean_size": 0.6, "mean_absolute_difference_in_changes_between_members_as_percent_of_their_mean_size": 6.7}, "r²SCAN-D4 against ωB97M-V": {"on_each_member's_sign": {"agree": 6, "disagree": 0}, "on_each_pair's_order": {"agree": 15, "disagree": 0}, "mean_difference": 0.218, "mean_absolute_difference_as_percent_of_the_mean_size": 1.9, "mean_absolute_difference_in_changes_between_members_as_percent_of_their_mean_size": 5.8}, "B2GP-PLYP-D3(BJ) against ωB97M-V": {"on_each_member's_sign": {"agree": 6, "disagree": 0}, "on_each_pair's_order": {"agree": 15, "disagree": 0}, "mean_difference": -0.085, "mean_absolute_difference_as_percent_of_the_mean_size": 1.0, "mean_absolute_difference_in_changes_between_members_as_percent_of_their_mean_size": 9.1}, "CCSD(T) against ωB97M-V": {"on_each_member's_sign": {"agree": 6, "disagree": 0}, "on_each_pair's_order": {"agree": 15, "disagree": 0}, "mean_difference": -0.142, "mean_absolute_difference_as_percent_of_the_mean_size": 1.2, "mean_absolute_difference_in_changes_between_members_as_percent_of_their_mean_size": 2.9}}}, {"quantity": "the threshold at 0 K of dissociative attachment, with the electron on what remains, in eV", "methods_and_checks": ["A threshold is the least energy that an electron has to bring for the parts at rest, with no barrier or resonance calculated, and a negative one means that the step gives out energy. Single points in PySCF, in a triple-zeta basis with diffuse functions (quadruple zeta for CCSD(T)), on ωB97X-D3(BJ) structures, with a shared spin–orbit shift and, unless the value is vertical, zero-point energy. A member may never have been made. Each ion has the lowest form that any start reached. Other isomers weren't searched for, and may lie lower. Thresholds of attachment aren't checked against measurements."], "members": [{"member": "e⁻ + Hf(O)H → HfO⁻ + H (X = H)", "ωB97M-V": 1.64, "PBE0-D3(BJ)": 1.62, "r²SCAN-D4": 1.68, "B2GP-PLYP-D3(BJ)": 1.66, "CCSD(T)": 1.5}, {"member": "e⁻ + HfOF → HfO⁻ + F (X = F)", "ωB97M-V": 5.19, "PBE0-D3(BJ)": 5.18, "r²SCAN-D4": 5.34, "B2GP-PLYP-D3(BJ)": 5.32, "CCSD(T)": 5.12}, {"member": "e⁻ + HfOCl → HfO⁻ + Cl (X = Cl)", "ωB97M-V": 3.65, "PBE0-D3(BJ)": 3.71, "r²SCAN-D4": 3.79, "B2GP-PLYP-D3(BJ)": 3.8, "CCSD(T)": 3.54}, {"member": "e⁻ + HfOBr → HfO⁻ + Br (X = Br)", "note": "The spin–orbit shift, which is only rough for a transition metal's ions, is 0.31 eV for this value.", "ωB97M-V": 2.9, "PBE0-D3(BJ)": 3.07, "r²SCAN-D4": 3.14, "B2GP-PLYP-D3(BJ)": 3.19, "CCSD(T)": 2.86}, {"member": "e⁻ + HfOI → HfO⁻ + I (X = I)", "note": "The spin–orbit shift, which is only rough for a transition metal's ions, is 0.44 eV for this value.", "ωB97M-V": 2.08, "PBE0-D3(BJ)": 2.28, "r²SCAN-D4": 2.3, "B2GP-PLYP-D3(BJ)": 2.45, "CCSD(T)": 2.03}, {"member": "e⁻ + HfO(OH) → HfO⁻ + OH (X = OH, hydroxo)", "ωB97M-V": 4.08, "PBE0-D3(BJ)": 4.09, "r²SCAN-D4": 4.16, "B2GP-PLYP-D3(BJ)": 4.23, "CCSD(T)": 4.01}], "agreement": {"margin": 0.05, "all methods": {"on_each_member's_sign": {"agree": 6, "disagree": 0}, "on_each_pair's_order": {"agree": 15, "disagree": 0}}, "PBE0-D3(BJ) against ωB97M-V": {"on_each_member's_sign": {"agree": 6, "disagree": 0}, "on_each_pair's_order": {"agree": 15, "disagree": 0}, "mean_difference": 0.0683, "mean_absolute_difference_as_percent_of_the_mean_size": 2.4, "mean_absolute_difference_in_changes_between_members_as_percent_of_their_mean_size": 6.9}, "r²SCAN-D4 against ωB97M-V": {"on_each_member's_sign": {"agree": 6, "disagree": 0}, "on_each_pair's_order": {"agree": 15, "disagree": 0}, "mean_difference": 0.145, "mean_absolute_difference_as_percent_of_the_mean_size": 4.5, "mean_absolute_difference_in_changes_between_members_as_percent_of_their_mean_size": 5.8}, "B2GP-PLYP-D3(BJ) against ωB97M-V": {"on_each_member's_sign": {"agree": 6, "disagree": 0}, "on_each_pair's_order": {"agree": 15, "disagree": 0}, "mean_difference": 0.185, "mean_absolute_difference_as_percent_of_the_mean_size": 5.7, "mean_absolute_difference_in_changes_between_members_as_percent_of_their_mean_size": 9.1}, "CCSD(T) against ωB97M-V": {"on_each_member's_sign": {"agree": 6, "disagree": 0}, "on_each_pair's_order": {"agree": 15, "disagree": 0}, "mean_difference": -0.08, "mean_absolute_difference_as_percent_of_the_mean_size": 2.5, "mean_absolute_difference_in_changes_between_members_as_percent_of_their_mean_size": 2.8}}}]}